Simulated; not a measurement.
{"series": "Mo(CH2CHCH2)Cp(CO)2* → Mo(CH2CCH2)Cp(CO)2* + H* (Cp is cyclopentadienyl, C5H5) on Mo(321)", "what_changes": "the layer that covers the face", "about": "These values are gathered from the members' own records, and the series may have further members that aren't given here. A pair of members is compared in the methods that have both. The methods disagree on it if two put it in opposite orders, each by more than any stated margin, and it's otherwise too close to tell if one is within that margin. Signs are counted likewise. A percentage is null where the mean size is within the margin. Agreement between methods doesn't show that they're right.", "quantities": [{"quantity": "the top above the free molecule, in eV", "methods_and_checks": ["Plane-wave PAW DFT. rev-vdW-DF2 made the structures and vibrations, from starts that learned potentials proposed, and r²SCAN+rVV10, optB88-vdW and RPBE are single points on those structures. optB88-vdW is close kin to rev-vdW-DF2, so their agreement shows little. RPBE has no dispersion, so it binds large fragments too weakly, to the slab and to each other. A star marks what is adsorbed. Energies are electronic, with no zero-point energy unless they say so. PET-MAD ran with D3 dispersion. A covered cell keeps its whole layer, and no barrier to getting through that is counted. Against 15 barriers of small molecules on Ru, Rh, Ir and NiAl, derived from measurements (three are those of functionals that match molecular beams, one of them RPBE), the mean absolute error was 0.41 eV (46% of the mean size) in rev-vdW-DF2, 0.50 (55%) in r²SCAN+rVV10, 0.35 (39%) in optB88-vdW and 0.16 (18%) in RPBE. On average rev-vdW-DF2 put the 7 from the gas 0.56 eV (77%) too low, the 5 splittings on the surface 0.29 eV (31%) too low and the 3 recombinations 0.28 eV (22%) too high. In rev-vdW-DF2, 29 differences between them of over 0.2 eV (0.87 on average) were 58% off, and 86% had the right sign. So rev-vdW-DF2 missed our pass mark (0.2 eV and 25%, with differences under 50% off and 85% right in sign). RPBE met it. Trends between faces are barely tested. No measured case had a halogen, a precursor or a large ligand, or was on Mo or a silicide. That check is of clean faces. Among spectators only two values were checked, water's binding among O on Ru and CO's barrier to burning among O on Rh (with 0.44 of a layer, against the measured 0.5), and the mean absolute error was 0.18 eV (20% of the mean size) in rev-vdW-DF2, 0.33 (37%) in r²SCAN+rVV10, 0.18 (21%) in optB88-vdW and 0.27 (30%) in RPBE. These are too few for a pass."], "members": [{"member": "none", "rev-vdW-DF2": -4.9, "r²SCAN+rVV10": -5.55, "optB88-vdW": -4.64, "RPBE": -2.31}, {"member": "(Cp)*, 3 in the cell, or 1.8 a nm² (Cp is cyclopentadienyl, C5H5)", "note": "Its own record lists doubts.", "r²SCAN+rVV10": -4.62, "optB88-vdW": -3.6, "RPBE": -0.16}, {"member": "CH2CHCH2*, 3 in the cell, or 1.8 a nm²", "note": "Its own record lists doubts. ", "rev-vdW-DF2": -4.21, "r²SCAN+rVV10": -4.79, "optB88-vdW": -3.64, "RPBE": -0.21}, {"member": "CO*, 11 in the cell, or 6.6 a nm²", "note": "Its own record lists doubts.", "rev-vdW-DF2": -3.0, "r²SCAN+rVV10": -3.38, "RPBE": 0.3}, {"member": "H*, 18 in the cell, or 10.8 a nm²", "note": "Its own record lists doubts.", "r²SCAN+rVV10": -3.32, "optB88-vdW": -2.38, "RPBE": 0.4}, {"member": "NH*, 18 in the cell, or 10.8 a nm²", "note": "Its own record lists doubts.", "rev-vdW-DF2": 0.44, "r²SCAN+rVV10": 0.33, "optB88-vdW": 0.32, "RPBE": 1.78}, {"member": "O*, 18 in the cell, or 10.8 a nm²", "note": "Its own record lists doubts.", "rev-vdW-DF2": 0.4, "r²SCAN+rVV10": 0.25, "optB88-vdW": 0.26, "RPBE": 2.1}]}]}